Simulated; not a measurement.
{"formula": "CaTiSiO5", "space_group": "C2/c", "property": "point defect", "of": {"defect": "P on Si's site"}, "method": {"name": "r²SCAN supercell at one k-point, searched from several starting structures in PBEsol, corrected for its size, and set against HSE06's band edges", "program": "VASP 6.6.1, with our DFT code for the band edges and the permittivity, and pydefect 0.10.1 for the correction"}, "notes": ["Charges from +1 to −1 were calculated, in a supercell of 80 atoms whose images lie 9.9 Å apart. There, at one mean-value k-point, away from Γ, VASP relaxed eleven defect structures with PBEsol, and then, with r²SCAN, the best at each charge that the defect held. A relaxation stops, often at its first step in the second functional, once it is predicted to gain under 4 meV more in the first or 8 meV in the second, and that gain is counted. One that runs out of steps may have up to 50 meV left. The size correction (after Kumagai and Oba) uses a static permittivity of 13 to 191 by axis.", "Only the nearest neighbours are listed, so longer bonds may be left out. In such a compound of Ti, HSE06's gap may be too wide as well as too narrow, and the levels' depths err with it. The edges' error also passes into the formation energies of charged states, and of those with a shallow or localised carrier.", "The remaining notes are on the crystal's structure and ground state.", "A measured crystal that otherwise matches it is reported with a distortion to a lower symmetry, which the calculated one lacks.", "In a wide-gap oxide of Ti, V, Nb, Ta, Mo or W, the gap in r²SCAN is typically 0 to 15% below the measured edge of absorption, by our tests."], "caution": "Some of these results are doubtful; see the notes after them.", "structure": {"cell": {"a": 6.574, "b": 8.697, "c": 7.038, "beta": 113.81}, "sites": [["Ca", "4e", 0, 0.3296, 0.25], ["Ti", "4a", 0, 0, 0], ["Si", "4e", 0, 0.681, 0.25], ["O", "4e", 0, 0.0702, 0.25], ["O", "8f", 0.1013, 0.2125, 0.6169], ["O", "8f", 0.1853, 0.4352, 0.9102]], "relaxed_in": "r²SCAN", "starting_structure": "a calculated one from the Materials Project"}, "values": {"host_band_gap_eV": 4.69, "stable_charges": [1, 0], "further_charges_may_be_stable": true, "transition_levels": [{"charges": "+1/0", "above_valence_band_eV": 3.9, "below_conduction_band_eV": 0.79, "kind": "electron localised at the defect"}], "formation_energy_with_fermi_level_at_valence_band_top_eV": {"+1": -3.84, "0": 0.06}, "formation_energy_with_fermi_level_in_mid_gap_eV": -1.49, "growth_for_these_energies": {"favours_the_defect": "most", "chemical_potentials_from_elements_at_0_K_eV": {"P": 0.0, "Si": -1.8}, "in_equilibrium_with": ["elemental P", "solid TiO₂ from the Materials Project", "solid SiO₂ from the Materials Project", "solid Ca₃(PO₄)₂ from the Materials Project"]}, "unpaired_electrons": {"+1": 0, "0": 1}, "capture_of_a_carrier": {"charge_before": 0, "captures": "hole", "zero_phonon_line_eV": 3.9, "relaxation_energy_eV": 0.91, "mean_phonon_energy_meV": 97, "huang_rhys_factor": 9.4, "classical_barrier_to_nonradiative_capture_eV": 2.43, "emission_peak_if_radiative_eV": 2.98, "emission_width_at_300_K_eV": 0.72}}, "ground_state": {"method": "r²SCAN", "program": "our DFT code", "energy_above_hull_meV_per_atom": 0, "magnetic_order": "none"}, "notes_on_the_results": {"notes": ["Aligned by the mean electrostatic potential, HSE06's valence-band top lies 0.75 eV below r²SCAN's, and its conduction-band bottom 0.48 eV above r²SCAN's, whose gap is 3.46 eV with the supercell's settings. Unless it is said below, a deep level stays put while those edges move, so its depth changes by that edge's shift.", "At the level (+1/0) the electron is localised on a single Ti (one with 6 O neighbours). Its energy is taken from the orbital that it fills, in the distorted cell with that orbital empty, since r²SCAN would spread it out, and moves with the conduction-band bottom from r²SCAN to HSE06. It isn't known whether the defect can turn negative, since no starting structure put a second electron into the first one's distortion.", "At a charge of +1, it has 4 O at 1.55 Å, where Si had 4 O at 1.64 Å. At a charge of 0 the defect has the localised electron. 89% of its orbital is on one Ti. The Ti's 6 bonds to O, of 1.85 to 2.13 Å, lengthen by between 0.04 and 0.11 Å.", "At a charge of 0 the defect can capture a hole from the valence-band top, which frees 3.90 eV. The atoms then move, by 1.4 amu^½ Å in mass-weighted distance, and give 0.91 eV to phonons, so the emission peaks at 2.98 eV. Of that relaxation, 0.38 eV is the correction for the cell's size, mostly for the ions' polarisation beyond it. The motion and its forces are only those within the cell. By the forces that set off that motion, the phonons' mean energy is 97 meV, and so the Huang–Rhys factor is 9.4. That makes the band 0.70 eV wide at half its height in the cold, and 0.72 eV at 300 K. The two states' parabolas cross 2.4 eV up, which is the classical barrier to capture without light. Any error in HSE06's gap passes into these energies. Stiff modes rule the phonons' mean energy, so the Huang–Rhys factor is a lower bound. The hole is taken from its band's edge, though by this method it first traps itself in this crystal, by 0.99 eV, which would lower the zero-phonon line by as much. In our tests in GaN, this method's emission peaks were 0.15 to 0.9 eV too low.", "By this method an electron also traps itself in the perfect crystal, by 0.60 eV, so no more than the rest of its depth binds it to the defect.", "With the Fermi level at the valence-band top, the formation energy is 7.17 eV at a charge of −1. By these runs that charge is never stable, and in a larger cell the defect may not keep it.", "O₂ is taken as no richer than at 1000 K and 1 bar, and all else is at 0 K. With the Fermi level less than 3.84 eV above the valence-band top its energy is below zero, so it would form until it had pushed the Fermi level back."], "on_the_method": {"known_error": "Twenty donors' levels were 0.15 eV from measured ones on average, but the seven deeper than 0.1 eV were 0.4 off and the worst 1.4; formation energies were 0.5 eV off for Schottky and Frenkel pairs, nearly all in halides, and a like calculation of neutral oxygen vacancies was 0.8 eV off."}}, "run_times": {"this_property": ["Our DFT code, r²SCAN single point (16 atoms, 48 k-points): 8 s on 4 vCPUs (AMD EPYC).", "Our DFT code, HSE06 single point with band energies (16 atoms, 30 k-points, bands at 5 k-points): 61 s on 16 vCPUs (AMD EPYC).", "Our DFT code, r²SCAN single point with band energies (16 atoms, 120 k-points, bands at 4 k-points): 12 s on 4 vCPUs (AMD EPYC).", "Our DFT code, r²SCAN DFPT Γ-point phonons, permittivity and Born charges with their ground state (16 atoms, 48 k-points, further k-points of its own for the field's response): 27 s on 16 vCPUs (AMD EPYC).", "Our DFT code, r²SCAN DFPT Γ-point phonons with their ground state (16 atoms, 245 k-points): 56 s on 16 vCPUs (AMD EPYC).", "pydefect, finite-size charge corrections, 15 runs: 3 to 5 s each on 4 vCPUs (AMD EPYC), summing to 61 s.", "Its runs, timed or not, include those on the perfect crystal, and any on an element, but not those behind its hull of competing phases."]}}